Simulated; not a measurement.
{"formula": "Zn17Ga2", "space_group": "R-3m", "property": "relaxed structure and formation energy", "method": {"name": "r²SCAN", "program": "dft", "known_error": "On alloys and other crystals with few anions or none in our tests, it missed measured formation enthalpies by 0.05 eV per atom and volumes by 1.5% on average. Its competing phases and elements may have used any of our builds. Put on one zero, their energies agreed within 0.13 meV per atom in nine of ten, but about one magnetic run in fifty ended in another state."}, "notes": ["A learned potential took the relaxation's first steps, and DFT finished it. No distortion of lower symmetry was looked for, except any that an order of spins or orbitals brings, so the crystal may be unstable against one.", "The hull is built from a list of measured and predicted phases of these elements, in the same method. Most of those were relaxed by a learned potential and then loosely by DFT, which in a few left the potential's cell as it was.", "The states at the Fermi level are averaged over about 0.1 eV.", "A label such as Zn1 counts that element's sites, in the structure's order.", "The formation energy is relative to hcp Zn and α-Ga.", "Our list of phases has no other structure of this formula, so none was compared."], "structure": {"cell": {"a": 9.131, "c": 12.336}, "sites": [["Zn", "6c", 0, 0, 0.1164], ["Zn", "9d", 0.5, 0, 0.5], ["Zn", "18f", 0.2862, 0, 0], ["Zn", "18h", 0.1606, 0.8394, 0.4745], ["Ga", "6c", 0, 0, 0.3464]], "relaxed_in": "r²SCAN", "before_relaxation": {"source": "a calculated one from the Alexandria database", "space_group": "R-3m", "cell": {"a": 9.071, "c": 13.15}, "sites": [["Zn", "6c", 0, 0, 0.1061], ["Zn", "9d", 0.5, 0, 0.5], ["Zn", "18f", 0.3064, 0, 0], ["Zn", "18h", 0.1637, 0.8363, 0.4862], ["Ga", "6c", 0, 0, 0.338]]}}, "values": {"formation_energy_eV_per_atom": 0.098, "energy_above_hull_meV_per_atom": 98, "cohesive_energy_eV_per_atom": 1.52, "band_gap_eV": 0.0, "states_at_fermi_level_per_eV_per_atom": 0.27, "unenhanced_sommerfeld_coefficient_mJ_per_K2_per_mol_of_atoms": 0.64, "density_g_per_cm3": 7.0, "volume_Å3_per_atom": 15.63, "magnetic_order": "none", "dimensions_of_bonding": 3, "is_polar": false, "nearest_neighbours_Å": {"Zn–Zn": 2.46, "Zn–Ga": 2.84}, "neighbours": {"Zn1": "13 Zn at 2.71 to 2.98 Å and 1 Ga at 2.84 Å", "Zn2": "10 Zn (4 at 2.46, 4 at 2.70 and 2 at 2.71 Å)", "Zn3": "10 Zn at 2.46 to 2.98 Å and 2 Ga at 3.28 Å [distorted icosahedron]", "Zn4": "9 Zn at 2.62 to 2.89 Å and 3 Ga (1 at 2.99, 1 at 3.33 and 1 at 3.37 Å)", "Ga": "19 Zn at 2.84 to 3.44 Å"}, "shortest_distances_of_other_pairs_Å": {"Ga–Ga": 3.79}, "lowest_mixture_of_other_formulas": [{"formula": "Zn", "share_of_atoms": 0.895}, {"formula": "Ga", "share_of_atoms": 0.105}], "energy_above_that_mixture_meV_per_atom": 98}, "notes_on_the_results": {"notes": ["No lower state came from starting with parallel spins.", "Its electrons could fill whole bands, but these overlap the next by at least 1.16 eV."]}, "run_times": {"relaxation_and_ground_state": ["The learned potential PET-MAD, first guess at the structure, which DFT may not use (19 atoms): 23 s on 4 vCPUs (Intel Xeon).", "r²SCAN single point, 2 runs (19 atoms): 12 s (108 k-points, light settings) and 22 s (32 k-points, spin-polarised) on 4 vCPUs (Intel Xeon).", "r²SCAN single point, 3 runs (19 atoms): from 5 s to 11 s (both of those: 108 k-points, spin-polarised, light settings) on 16 vCPUs, summing to 27 s.", "r²SCAN relaxation, 2 runs (19 atoms): 20 s (400 k-points, 4 steps) and 31 s (175 k-points, 12 steps) on 16 vCPUs (Intel Xeon).", "r²SCAN single point with band energies (19 atoms, 175 k-points, bands at 98 k-points): 17 s on 16 vCPUs (Intel Xeon).", "Together these used 29 vCPU-minutes."]}}